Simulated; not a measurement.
{"property": "hyperfine couplings of a paramagnetic defect, as ESR and ENDOR would see them", "host": "θ-Al₂O₃", "formula": "Al2O3", "defect": "F on a site of O", "symbol": "F_O", "charge": 0, "spin_S": "1/2", "lies_on": "site 3 of O's 3 kinds (3 Al at a mean 1.79 Å in the crystal)", "method": "Every coupling is calculated by DFT, and not measured, in the plane-wave PAW program VASP 6.6.1 (a patched build), with the tensors as in Szász, Hornos, Marsman and Gali (Phys. Rev. B 88, 075202). Each is under its method's name: the screened hybrid HSE06; DD-PBE0, an unscreened hybrid with a share of 1/ε∞ = 0.332 of exact exchange (with ε∞ from r²SCAN in our DFT code); the meta-GGA r²SCAN; or the GGA PBEsol. With less exact exchange a trapped carrier tends to spread further. The cell has 190 sites, on r²SCAN's lattice from our DFT code, with the Γ point alone, a cutoff of 400 eV and the PAW files Al_GW, F and O. The starting structure and the spin came from an earlier search over sites, shapes and spins, in r²SCAN and HSE06 in our DFT code. HSE06 relaxed it at that spin, aiming at forces under 0.05 eV/Å. Each method was then made self-consistent at that one structure and spin, from HSE06's orbitals. The contact term includes VASP's perturbative term for the core's polarisation at F and O, which VASP finds with a GGA's potential in every method. It leaves out the frozen core's polarisation at Al. The calculation is scalar-relativistic, with no spin–orbit coupling, and so has no g shift and no orbital term. It has no vibrations either. Nuclear spins, moments and abundances are from EasySpin's table, after Stone (IAEA INDC(NDS)-0658 and 0650).", "lab_check": "For nuclei other than transition-metal guests' own, the method passed its check against 73 measured couplings of 45 centres: HSE06's median error in a coupling's size was 7%, with 65 within 30%. DD-PBE0's was 7%, r²SCAN's 10% and PBEsol's 19%. HSE06's median error in 16 measured quadrupole couplings' sizes was 8%, and 58 of 71 centres had the point group of their source's model. Signs weren't checked, and many of the measured values were read from abstracts or from others' tables. Another 8 measured centres have no finished calculation.", "known_error": "In tests in HSE06 on a few centres, the largest coupling of the atom with the most spin changed by up to 7% in a cell twice as large (5 centres, in SiC, AlN, Si₃N₄ and HfO₂), by up to 3% with a higher cutoff and finer grids (9 centres), and by under 1% when relaxed further (10). In the first two of those tests, weaker couplings changed by up to 11% and 6%. All of those were at the Γ point. For five more centres in smaller cells of InGaZnO₄, In₂O₃ and ZnO, three of them at a mean-value point, the higher cutoff and finer grids changed none by over 4%. In narrower gaps the spin reaches further, and the errors are larger: for Se⁺ in Si, in PBEsol, 512 sites on a mesh changed the nearest Si's coupling by about 20%, and a weaker one by over a factor of two. Each PAW file was tested on a few small radicals or free ions, against all-electron X2C in PySCF in the same functional, with the coupling's operator by our own code. Each isotope below has VASP's error in a for the worst test with s-like spin, and for the worst with pure p or d spin, whose a comes from polarisation alone, where there was such a test. Those errors are percentages of the all-electron HSE06 value, and a positive one lies on the side away from zero. With p or d spin, much of r²SCAN's and PBEsol's difference from HSE06 in a is this error in the core's treatment, so b and the atoms' spins compare the functionals more fairly. The field gradients weren't tested in that way. Quadrupole couplings of B, Zn, Ga, Ge and In may be somewhat off. Searching 61 defects again, with three times the random moves, found a lower state at 7 of their 183 stable charges (4%).", "definitions": "Couplings are for H = S·A·I, with the state's whole spin S, and include the sign of the isotope's magnetic moment. The isotropic part a is the contact term. The axial part b is half of the dipolar principal value of largest size, so an axial tensor has a + 2b along its axis and a − b across it. At g = 2, 28.0 MHz splits a line by 1 mT. Vzz is the electric field gradient's principal value of largest size, and η is |Vxx − Vyy|/|Vzz|. In the methods other than HSE06, b and Vzz are from the principal values whose axes lie nearest to HSE06's. An atom's spin is the net spin, in electrons, of all the space that is nearer to it than to any other atom, so a vacancy's is shared among its neighbours. The parts by angular momentum are those within its PAW sphere, which misses much of a diffuse orbital and can take in some of a neighbour's. Places are in Å from the defect's middle. They and the axes are in the Cartesian frame of the primitive cell below. A small v is a vacancy.", "notes": ["In the search this charge was never the lowest, at any Fermi level in the gap, so it would be seen only out of equilibrium, as after light or irradiation.", "The quadrupole coupling of Al may be somewhat too small, through its PAW file."], "structure_in_HSE06": {"in_words": "One F lies on a 3-fold site of O, with 3 Al at 1.81 to 1.98 Å.", "atoms_as_element_x_y_z_spin": ["F 0.00 0.00 0.00 0.11", "Al 1.79 0.00 0.26 0.01", "Al -1.38 -1.35 -0.42 0.29", "Al -1.38 1.35 -0.41 0.29", "O 1.94 -1.44 -0.89 0.00", "O 1.94 1.45 -0.89 0.00", "O 1.46 1.44 1.62 0.00", "O 1.46 -1.44 1.61 0.00"]}, "spin_on_all_atoms_by_element": {"HSE06": {"Al": 0.61, "F": 0.11, "O": 0.28}, "DD-PBE0": {"Al": 0.61, "F": 0.11, "O": 0.28}, "r²SCAN": {"Al": 0.61, "F": 0.11, "O": 0.28}, "PBEsol": {"Al": 0.59, "F": 0.1, "O": 0.31}}, "isotopes": {"¹⁹F": {"I": "1/2", "γ/2π_MHz/T": 40.078, "natural_abundance_percent": 100.0, "tests_on_radicals": {"with s-like spin": {"all_electron_a_in_HSE06_MHz": 999, "VASP's_error_percent": {"HSE06": -1, "r²SCAN": 7, "PBEsol": 0}}, "with pure p spin": {"all_electron_a_in_HSE06_MHz": 153, "VASP's_error_percent": {"HSE06": 32, "r²SCAN": 205, "PBEsol": 59}}, "VASP's_error_in_b_in_HSE06_percent": 1}}, "²⁷Al": {"I": "5/2", "γ/2π_MHz/T": 11.103, "Q_barn": 0.1466, "natural_abundance_percent": 100.0, "tests_on_radicals": {"with s-like spin": {"all_electron_a_in_HSE06_MHz": 640, "VASP's_error_percent": {"HSE06": -1, "r²SCAN": -5, "PBEsol": 0}}, "with pure p spin": {"all_electron_a_in_HSE06_MHz": -118, "VASP's_error_percent": {"HSE06": 4, "r²SCAN": 11, "PBEsol": -4}}, "VASP's_error_in_b_in_HSE06_percent": 0}}, "¹⁷O": {"I": "5/2", "γ/2π_MHz/T": -5.774, "Q_barn": -0.0256, "natural_abundance_percent": 0.038, "tests_on_radicals": {"with s-like spin": {"all_electron_a_in_HSE06_MHz": -275, "VASP's_error_percent": {"HSE06": 3, "r²SCAN": 15, "PBEsol": 6}}, "with pure p spin": {"all_electron_a_in_HSE06_MHz": -58.8, "VASP's_error_percent": {"HSE06": 5, "r²SCAN": 69, "PBEsol": 19}}, "VASP's_error_in_b_in_HSE06_percent": 2}}}, "about_the_shells": "No symmetry was imposed on the runs. The approximate point group has those of the crystal's operations that keep the nearby atoms within 0.07 Å (0.2 Å in a flexible network, if its bonds match), and the main spins and their couplings within 15%, in HSE06 or on a mesh if one was run. Spins and tensors are averaged over it, since the supercell and its k-point often have less symmetry than the defect. Where they split like nuclei by more than that, the group found is too low. A shell is the nuclei of one element that lie about as far from the defect's middle and whose principal values match within about 5% of the largest, by symmetry or by chance. Its values are their mean, and its place, neighbours and axis are those of one of them. Only the defect's own atoms, those with the most spin and the most strongly coupled are given, and none that lies nearly as close to the defect's image in the next cell. The values are for one frozen structure, whose spin can be gathered on fewer atoms than ESR finds. A real centre that hops or tunnels between like distortions shows their average, and one on another of the host's sites may differ.", "approximate_point_group": "Cs", "shells": [{"nucleus": "¹⁹F", "count": 1, "role": "the defect's own", "place_Å": "0.00 0.00 0.00", "from_the_nearest_atom_with_the_most_spin_Å": 1.97, "neighbours": "3 Al at 1.81 to 1.98 Å", "spin_on_each_atom": {"HSE06": 0.109, "DD-PBE0": 0.11, "r²SCAN": 0.107, "PBEsol": 0.104}, "spin_in_its_sphere_in_HSE06": {"s": 0.017, "p": 0.043}, "isotropic_a_MHz": {"HSE06": 1728, "DD-PBE0": 1736, "r²SCAN": 1720, "PBEsol": 1701}, "core's_part_of_a_in_HSE06_MHz": -44.1, "axial_b_MHz": {"HSE06": 114, "DD-PBE0": 116, "r²SCAN": 114, "PBEsol": 103}, "principal_values_in_HSE06_MHz": [1955, 1615, 1612], "axis_of_b_in_HSE06": "0.96 0.00 0.29"}, {"nucleus": "²⁷Al", "count": 2, "role": "the one with the most spin in HSE06", "place_Å": "-1.38 -1.35 -0.42", "neighbours": "3 O at 1.75 to 1.81 Å and 1 F at 1.97 Å", "spin_on_each_atom": {"HSE06": 0.286, "DD-PBE0": 0.29, "r²SCAN": 0.284, "PBEsol": 0.261}, "spin_in_its_sphere_in_HSE06": {"s": 0.056, "p": 0.061, "d": 0.02}, "isotropic_a_MHz": {"HSE06": 526, "DD-PBE0": 525, "r²SCAN": 518, "PBEsol": 518}, "axial_b_MHz": {"HSE06": 27.3, "DD-PBE0": 27.8, "r²SCAN": 27.0, "PBEsol": 23.9}, "principal_values_in_HSE06_MHz": [580, 498, 498], "axis_of_b_in_HSE06": "-0.16 0.99 0.00", "quadrupole_coupling_eQVzz/h_MHz": {"HSE06": 16.7, "DD-PBE0": 16.9, "r²SCAN": 16.3, "PBEsol": 15.9}, "η_in_HSE06": 0.28}, {"nucleus": "¹⁷O", "count": 2, "place_Å": "-1.62 -1.48 -2.15", "from_the_nearest_atom_with_the_most_spin_Å": 1.75, "neighbours": "3 Al at 1.75 to 1.87 Å", "spin_on_each_atom": {"HSE06": 0.051, "DD-PBE0": 0.052, "r²SCAN": 0.051, "PBEsol": 0.05}, "spin_in_its_sphere_in_HSE06": {"s": 0.008, "p": 0.027}, "isotropic_a_MHz": {"HSE06": -69.0, "DD-PBE0": -68.7, "r²SCAN": -71.3, "PBEsol": -71.0}, "core's_part_of_a_in_HSE06_MHz": 3.68, "axial_b_MHz": {"HSE06": -6.31, "DD-PBE0": -6.4, "r²SCAN": -6.47, "PBEsol": -5.89}, "principal_values_in_HSE06_MHz": [-81.6, -62.9, -62.4], "axis_of_b_in_HSE06": "-0.01 0.63 0.77", "quadrupole_coupling_eQVzz/h_MHz": {"HSE06": 2.69, "DD-PBE0": 2.68, "r²SCAN": 2.54, "PBEsol": 2.54}, "η_in_HSE06": 0.06}, {"nucleus": "¹⁷O", "count": 2, "place_Å": "-2.55 -1.48 0.94", "from_the_nearest_atom_with_the_most_spin_Å": 1.8, "neighbours": "4 Al at 1.80 to 1.99 Å", "spin_on_each_atom": {"HSE06": 0.05, "DD-PBE0": 0.051, "r²SCAN": 0.05, "PBEsol": 0.049}, "spin_in_its_sphere_in_HSE06": {"s": 0.007, "p": 0.026}, "isotropic_a_MHz": {"HSE06": -64.6, "DD-PBE0": -64.2, "r²SCAN": -66.4, "PBEsol": -66.7}, "core's_part_of_a_in_HSE06_MHz": 3.71, "axial_b_MHz": {"HSE06": -6.15, "DD-PBE0": -6.24, "r²SCAN": -6.3, "PBEsol": -5.69}, "principal_values_in_HSE06_MHz": [-76.9, -58.6, -58.3], "axis_of_b_in_HSE06": "-0.48 -0.62 0.62", "quadrupole_coupling_eQVzz/h_MHz": {"HSE06": -0.77, "DD-PBE0": -0.76, "r²SCAN": -0.71, "PBEsol": -0.75}, "η_in_HSE06": 0.38}, {"nucleus": "²⁷Al", "count": 1, "place_Å": "1.79 0.00 0.26", "from_the_nearest_atom_with_the_most_spin_Å": 3.51, "neighbours": "1 F at 1.81 Å and 5 O at 1.82 to 2.00 Å", "spin_on_each_atom": {"HSE06": 0.009, "DD-PBE0": 0.008, "r²SCAN": 0.009, "PBEsol": 0.011}, "spin_in_its_sphere_in_HSE06": {"s": 0.004, "p": 0.004, "d": 0.002}, "isotropic_a_MHz": {"HSE06": 39.9, "DD-PBE0": 36.5, "r²SCAN": 42.9, "PBEsol": 53.2}, "axial_b_MHz": {"HSE06": 2.34, "DD-PBE0": 2.3, "r²SCAN": 2.33, "PBEsol": 2.33}, "principal_values_in_HSE06_MHz": [44.6, 37.6, 37.5], "axis_of_b_in_HSE06": "1.00 0.00 0.07", "quadrupole_coupling_eQVzz/h_MHz": {"HSE06": 4.31, "DD-PBE0": 4.35, "r²SCAN": 4.08, "PBEsol": 4.18}, "η_in_HSE06": 0.39}, {"nucleus": "¹⁷O", "count": 1, "place_Å": "-4.08 0.00 -0.86", "from_the_nearest_atom_with_the_most_spin_Å": 3.05, "neighbours": "3 Al at 1.76 to 1.87 Å", "spin_on_each_atom": {"HSE06": 0.041, "DD-PBE0": 0.041, "r²SCAN": 0.041, "PBEsol": 0.041}, "spin_in_its_sphere_in_HSE06": {"s": 0.003, "p": 0.015}, "isotropic_a_MHz": {"HSE06": -29.7, "DD-PBE0": -29.4, "r²SCAN": -32.3, "PBEsol": -33.0}, "core's_part_of_a_in_HSE06_MHz": 2.21, "axial_b_MHz": {"HSE06": -3.53, "DD-PBE0": -3.59, "r²SCAN": -3.84, "PBEsol": -3.38}, "principal_values_in_HSE06_MHz": [-36.8, -26.3, -26.2], "axis_of_b_in_HSE06": "1.00 0.00 0.04", "quadrupole_coupling_eQVzz/h_MHz": {"HSE06": 3.24, "DD-PBE0": 3.26, "r²SCAN": 3.1, "PBEsol": 2.92}, "η_in_HSE06": 0.2}, {"nucleus": "²⁷Al", "count": 2, "place_Å": "-1.29 -2.92 -3.24", "from_the_nearest_atom_with_the_most_spin_Å": 3.23, "neighbours": "6 O at 1.84 to 2.01 Å", "spin_on_each_atom": {"HSE06": 0.006, "DD-PBE0": 0.006, "r²SCAN": 0.006, "PBEsol": 0.007}, "spin_in_its_sphere_in_HSE06": {"s": 0.003, "p": 0.003, "d": 0.001}, "isotropic_a_MHz": {"HSE06": 28.8, "DD-PBE0": 26.6, "r²SCAN": 31.1, "PBEsol": 38.2}, "axial_b_MHz": {"HSE06": 1.4, "DD-PBE0": 1.4, "r²SCAN": 1.41, "PBEsol": 1.3}, "principal_values_in_HSE06_MHz": [31.6, 27.5, 27.4], "axis_of_b_in_HSE06": "-0.20 0.80 0.56", "quadrupole_coupling_eQVzz/h_MHz": {"HSE06": 3.07, "DD-PBE0": 3.1, "r²SCAN": 2.89, "PBEsol": 2.95}, "η_in_HSE06": 1.0}, {"nucleus": "²⁷Al", "count": 2, "place_Å": "-2.65 -2.91 2.26", "from_the_nearest_atom_with_the_most_spin_Å": 3.35, "neighbours": "6 O at 1.87 to 2.00 Å", "spin_on_each_atom": {"HSE06": 0.005, "DD-PBE0": 0.004, "r²SCAN": 0.005, "PBEsol": 0.005}, "spin_in_its_sphere_in_HSE06": {"s": 0.002, "p": 0.002, "d": 0.001}, "isotropic_a_MHz": {"HSE06": 18.1, "DD-PBE0": 16.4, "r²SCAN": 19.9, "PBEsol": 25.8}, "axial_b_MHz": {"HSE06": 1.06, "DD-PBE0": 1.05, "r²SCAN": 1.08, "PBEsol": 1.02}, "principal_values_in_HSE06_MHz": [20.2, 17.1, 17.0], "axis_of_b_in_HSE06": "-0.05 -0.70 0.71", "quadrupole_coupling_eQVzz/h_MHz": {"HSE06": -2.89, "DD-PBE0": -2.93, "r²SCAN": -2.72, "PBEsol": -2.72}, "η_in_HSE06": 0.81}], "agreement_between_methods": {"about": "Each is against HSE06. The overlap is 1 − Σ|s − s′|/Σ(|s| + |s′|) over all atoms, and is 1 where their spins are the same. The counts and the mean are over the shells above that have a principal value of 5 MHz or more in HSE06, and the mean is of the changes' sizes, in the principal value whose axis lies nearest to that of HSE06's largest.", "DD-PBE0": {"overlap_of_the_atoms'_spins": 0.99, "shells_with_the_same_sign_of_a": "8 of 8", "same_strongest_shell": true, "mean_change_in_the_largest_principal_value_percent": 3}, "r²SCAN": {"overlap_of_the_atoms'_spins": 0.99, "shells_with_the_same_sign_of_a": "8 of 8", "same_strongest_shell": true, "mean_change_in_the_largest_principal_value_percent": 5}, "PBEsol": {"overlap_of_the_atoms'_spins": 0.94, "shells_with_the_same_sign_of_a": "8 of 8", "same_strongest_shell": true, "mean_change_in_the_largest_principal_value_percent": 14}}, "host_crystal": {"space_group": "C2/m", "primitive_cell_Å": ["0.0000 2.9100 0.0000", "-1.3533 0.0000 5.4554", "5.9045 -1.4550 -0.0128"], "supercell_matrix": [[4, -1, 0], [1, -1, -2], [3, 2, 1]], "nearest_image_Å": 12.9}, "run_times": ["a rough start in PBEsol or PBEsol+U, an HSE06 relaxation, and the couplings in HSE06 and then in the three other methods, in VASP (190 atoms): 5,952 s on 16 vCPUs (AMD EPYC)."]}